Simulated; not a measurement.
{"formula": "Na6OsO6(O2)", "space_group": "P-1", "property": "magnetic ground state among collinear orders", "method": {"name": "r²SCAN", "program": "dft", "known_error": "On insulators without a U in our tests, it told rightly whether a magnet has a net moment or is an antiferromagnet in 124 of 135, missed measured ordered moments by 0.4 μB on average, and gave an order to 9 of 22 that really have none. Its competing phases and elements may have used any of our builds. Put on one zero, their energies agreed within 0.13 meV per atom in nine of ten, but about one magnetic run in fifty ended in another state."}, "notes": ["The values leave out spin–orbit coupling."], "caution": "Some of these results are doubtful; see the notes after them.", "values": {"magnetic_order": "none", "kind_of_order_is_decided_in_this_method": true, "net_moment_μB_per_formula_unit": 0.0}, "structure": {"cell": {"a": 5.613, "b": 5.634, "c": 6.155, "alpha": 103.95, "beta": 90.3, "gamma": 101.62}, "sites": [["Na", "2i", 0.1293, 0.3003, 0.5544], ["Na", "2i", 0.2823, 0.5836, 0.1065], ["Na", "2i", 0.4636, 0.8478, 0.7334], ["Os", "1a", 0, 0, 0], ["O", "2i", 0.0671, 0.7017, 0.826], ["O", "2i", 0.1348, 0.9416, 0.2546], ["O", "2i", 0.3039, 0.1714, 0.9452], ["O", "2i", 0.4571, 0.5528, 0.4135]], "relaxed_in": "r²SCAN", "starting_structure": "a calculated one from the Alexandria database"}, "ground_state": {"method": "r²SCAN", "program": "dft", "energy_above_hull_meV_per_atom": 12}, "notes_on_the_results": {"notes": ["The crystal's relaxation began in space group R-3 with 15 atoms in the primitive cell, and didn't keep that symmetry.", "No lower state came from starting with parallel or opposed spins.", "In r²SCAN, a gap as narrow as this crystal's is often half the real one, or less."]}}